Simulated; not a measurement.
{"formula": "C9H10N3O9Sm", "space_group": "P-1", "property": "relaxed structure and formation energy", "method": {"name": "r²SCAN+rVV10", "program": "our DFT code", "known_error": "On molecular and organic crystals with hydrogen in our tests, none with a Hubbard U, it put 14 formation energies 0.1 eV per atom below their measured enthalpies, and made volumes 5% too small, on average. Its competing phases and elements may have used any of our builds. Put on one zero, their energies agreed within 0.13 meV per atom in nine of ten, but about one magnetic run in fifty ended in another state."}, "notes": ["The hull is built from a list of measured and predicted phases of these elements, in the same method. Most of those were relaxed by a learned potential and then loosely by DFT, which in a few left the potential's cell as it was.", "The formation energy leaves out zero-point energy, which matters with so much hydrogen, and in our tests those of compounds rich in N–H bonds lay 0.06 to 0.19 eV per atom below their measured enthalpies.", "An organic compound can lie far above the hull and still keep, since its bonds change only over high barriers.", "The groups are judged by their atoms' distances, and leave out bonds to metals.", "A label such as C1 counts that element's sites, in the structure's order.", "Our list of phases has no other structure of this formula, so none was compared.", "Sm is calculated as trivalent, with its 4f electrons held in the core, so their moment and levels are left out. Its PAW file is pslibrary's, regenerated with an added f projector that was set by agreement with VASP.", "Holding 4f in the core leaves false steps in formation energy from one lanthanide to the next. In our tests against measurement, and relative to La₂O₃, the sesquioxides in plain r²SCAN are bound too weakly by 0.4 eV for each Pr, 0.25 for Nd and 0.1 for Sm, and too strongly by up to 0.1 for Tb to Er and 0.2 for Tm. Gd's and Lu's, with 4f in the valence, are 0.15 and 0.2 too weak on that scale. The steps are smaller in alloys. The energy above the hull mostly cancels these steps. A frozen 4f shell overstates the lanthanides' contraction. In our r²SCAN tests against measured cells, insulators' volumes were typically 2% too large with Pr or Nd and 1 to 2% too small with Dy to Tm, against 0.5% too large with Y, La or Lu. Sm's empty 4f level may really lie below the conduction band, and narrow the gap.", "The gap in r²SCAN+rVV10 is usually too narrow, unless a real 4f level lies inside it."], "values": {"formation_energy_eV_per_atom": -0.88, "energy_above_hull_meV_per_atom": 159, "band_gap_eV": 3.5, "gap_is_direct": false, "least_direct_gap_eV": 3.53, "density_g_per_cm3": 2.35, "volume_Å3_per_atom": 10.03, "magnetic_order_without_4f_moments": "none", "covalent_groups_of_non_metals_per_formula_unit": {"C2O4": 1, "C7H4N3O2": 1, "H2O": 3}, "dimensions_of_bonding": 2, "is_polar": false, "nearest_neighbours_Å": {"O–H": 0.97, "N–H": 1.03, "C–H": 1.08, "C–O": 1.25, "N–N": 1.3, "C–N": 1.35, "C–C": 1.38, "Sm–O": 2.31}, "neighbours": {"Sm": "8 O at 2.31 to 2.48 Å [1 more O at 3.28 Å]", "C1, C2 and C9": "2 O at 1.25 to 1.27 Å (122 to 126° apart) and 1 C at 1.48 to 1.55 Å", "C3": "3 C (1 at 1.39, 1 at 1.42 and 1 at 1.48 Å)", "C4, C5 and C6": "1 H at 1.08 Å and 2 C at 1.38 to 1.42 Å (C–C–C 116 to 122°)", "C7 and C8": "1 N at 1.35 to 1.37 Å and 2 C at 1.39 to 1.41 Å", "O1, O2, O3, O4, O7 and O9": "1 C at 1.25 to 1.27 Å and 1 Sm at 2.31 to 2.45 Å", "O5": "2 H at 0.97 and 0.98 Å (105° apart)", "O6 and O8": "2 H at 0.98 to 0.99 Å (105 to 108° apart) and 1 Sm at 2.44 to 2.48 Å", "N1": "2 N at 1.30 and 1.34 Å (109° apart)", "N2": "1 N at 1.30 Å and 1 C at 1.37 Å (N–N–C 108°)", "N3": "1 H at 1.03 Å, 1 N at 1.34 Å and 1 C at 1.35 Å (N–N–C 111°)", "H1, H2 and H5": "1 O at 0.97 to 0.98 Å, facing 1 O at 1.76 to 1.86 Å (O–H···O 155 to 168°)", "H3, H4 and H8": "1 C at 1.08 Å", "H6 and H9": "1 O at 0.98 to 0.99 Å, facing 1 N at 1.83 to 1.91 Å (O–H···N 167 to 179°)", "H7": "1 O at 0.98 Å, facing 1 O at 1.74 Å (O–H···O 162°)", "H10": "1 N at 1.03 Å, facing 1 O at 1.85 Å (N–H···O 159°)"}, "lowest_mixture_of_other_formulas": [{"formula": "NH4HCO3", "space_group": "Pccn", "share_of_atoms": 0.469, "formation_energy_eV_per_atom": -0.965, "structure_is_from": "the Materials Project"}, {"formula": "Sm(CO3)(OH)", "space_group": "P2_12_12_1", "share_of_atoms": 0.219, "formation_energy_eV_per_atom": -2.39, "structure_is_from": "the Materials Project"}, {"formula": "C", "share_of_atoms": 0.195}, {"formula": "NH4CH2O2N", "space_group": "Ibam", "share_of_atoms": 0.086, "formation_energy_eV_per_atom": -0.731, "structure_is_from": "the Materials Project"}, {"formula": "N2", "space_group": "P4_2/mnm", "share_of_atoms": 0.031, "formation_energy_eV_per_atom": -0.047, "structure_is_from": "the Materials Project"}], "energy_above_that_mixture_meV_per_atom": 159}, "structure": {"cell": {"a": 8.037, "b": 9.091, "c": 10.042, "alpha": 66.13, "beta": 73.1, "gamma": 81.78}, "sites": [["Sm", "2i", 0.1172, 0.4494, 0.1985], ["C", "2i", 0.0261, 0.5894, 0.4567], ["C", "2i", 0.0708, 0.7858, 0.8746], ["C", "2i", 0.185, 0.9197, 0.836], ["C", "2i", 0.2237, 0.9495, 0.9518], ["C", "2i", 0.2548, 1.01, 0.6848], ["C", "2i", 0.3329, 0.0701, 0.9201], ["C", "2i", 0.3704, 0.128, 0.6521], ["C", "2i", 0.4092, 0.1564, 0.7673], ["C", "2i", 0.4804, 0.4598, 0.9516], ["O", "2i", -0.0004, 0.7897, 0.7759], ["O", "2i", 0.0086, 0.3237, 0.4676], ["O", "2i", 0.0495, 0.6708, 0.0013], ["O", "2i", 0.0996, 0.6326, 0.3195], ["O", "2i", 0.1816, 0.9603, 0.3761], ["O", "2i", 0.1958, 0.4978, 0.7311], ["O", "2i", 0.3249, 0.431, 0.9728], ["O", "2i", 0.3401, 0.2389, 0.2814], ["O", "2i", 0.3923, 0.5701, 0.1417], ["N", "2i", 0.442, 0.6831, 0.4569], ["N", "2i", 0.4653, 0.2309, 0.5167], ["N", "2i", 0.4738, 0.7253, 0.3078], ["H", "2i", 0.09, 0.0301, 0.3344], ["H", "2i", 0.1279, 0.8566, 0.4378], ["H", "2i", 0.1637, 0.8761, 0.0682], ["H", "2i", 0.2243, 0.9867, 0.597], ["H", "2i", 0.254, 0.4598, 0.8127], ["H", "2i", 0.2779, 0.5609, 0.6376], ["H", "2i", 0.3037, 0.1271, 0.3226], ["H", "2i", 0.3585, 0.0954, 1.0087], ["H", "2i", 0.3987, 0.2449, 0.3527], ["H", "2i", 0.4152, 0.6688, 0.2639]], "relaxed_in": "r²SCAN+rVV10", "before_relaxation": {"source": "a measured one from the Crystallography Open Database", "space_group": "P-1", "cell": {"a": 8.148, "b": 9.37, "c": 10.179, "alpha": 66.62, "beta": 73.23, "gamma": 83.83}, "sites": [["Sm", "2i", 0.1191, 0.4476, 0.2015], ["C", "2i", 0.0291, 0.5866, 0.4568], ["C", "2i", 0.0751, 0.7754, 0.8837], ["C", "2i", 0.1874, 0.9108, 0.8434], ["C", "2i", 0.2244, 0.9445, 0.9572], ["C", "2i", 0.2571, 0.999, 0.6944], ["C", "2i", 0.3296, 0.0659, 0.9242], ["C", "2i", 0.3684, 0.1202, 0.6603], ["C", "2i", 0.4047, 0.1517, 0.7724], ["C", "2i", 0.4785, 0.4604, 0.9525], ["O", "2i", 0.0002, 0.7779, 0.7895], ["O", "2i", 0.0036, 0.3284, 0.4698], ["O", "2i", 0.0597, 0.6635, 0.007], ["O", "2i", 0.1058, 0.6268, 0.322], ["O", "2i", 0.1801, 0.9654, 0.3552], ["O", "2i", 0.1923, 0.5045, 0.7313], ["O", "2i", 0.3243, 0.4289, 0.9774], ["O", "2i", 0.3275, 0.2402, 0.2869], ["O", "2i", 0.3984, 0.5647, 0.1425], ["N", "2i", 0.4484, 0.6879, 0.4513], ["N", "2i", 0.4617, 0.2227, 0.5242], ["N", "2i", 0.4815, 0.7281, 0.3033], ["H", "2i", 0.082, 0.0054, 0.3748], ["H", "2i", 0.1303, 0.8816, 0.4207], ["H", "2i", 0.1758, 0.8824, 0.0563], ["H", "2i", 0.2312, 0.9786, 0.6203], ["H", "2i", 0.2355, 0.4617, 0.8045], ["H", "2i", 0.273, 0.5488, 0.6543], ["H", "2i", 0.2921, 0.1473, 0.3182], ["H", "2i", 0.3502, 0.0902, 0.9981], ["H", "2i", 0.3861, 0.2448, 0.342], ["H", "2i", 0.4366, 0.6836, 0.2624]]}}, "measured": ["Measured at an unlisted temperature: a = 8.148 Å, b = 9.370 Å, c = 10.179 Å, α = 66.62°, β = 73.23° and γ = 83.83° (Inorganica Chimica Acta 400, 239, 2013; COD 1516955). The relaxed volume is 6.0% smaller. In the measured cell, the relaxed fractional coordinates put every atom but H within 0.21 Å of its measured place, and every H within 0.38 Å. A measured place of H is often rough, above all where it was found with X-rays, which hardly see H and put it too near the atom that it is bonded to."], "notes_on_the_results": {"notes": ["DFT reaches this structure both by itself and after a learned potential has taken the relaxation's first steps. No distortion of lower symmetry was looked for, except any that an order of spins or orbitals brings, so the crystal may be unstable against one.", "Its volume ends 6% smaller than in the measured structure from which it began. The calculation leaves out thermal and zero-point expansion.", "The strongest bonds, judged by their lengths, form layers and separate H₂O groups, and the shortest contact between those is O–H at 1.74 Å. Between atoms other than H it is O–O at 2.68 Å.", "The formation energy is relative to rhombohedral Sm, graphite, O₂ molecules, N₂ molecules and H₂ molecules.", "No moments survive from a start with parallel spins.", "The band gap is indirect, from the zone-boundary point k = (0.5, 0, 0.5) to the zone-boundary point k = (0, 0.5, 0.5). The least direct gap lies at the zone-boundary point k = (0, 0.5, 0.5). Here k is in the reciprocal axes of the conventional cell."]}, "run_times": {"relaxation_and_ground_state": ["The learned potential PET-OMat, first guess at the structure, which DFT may not use (64 atoms): 53 s on 4 vCPUs (AMD EPYC).", "Our DFT code, r²SCAN+rVV10 single point, 2 runs (64 atoms, 18 k-points, spin-polarised): 18 to 19 s each on 16 vCPUs (AMD EPYC).", "Our DFT code, r²SCAN+rVV10 relaxation, 5 runs (64 atoms): from 14 s (18 k-points, 2 steps) to 54 s (18 k-points, 15 steps) on 16 vCPUs (AMD EPYC), summing to 2.4 min.", "Our DFT code, r²SCAN+rVV10 single point with band energies, 2 runs (64 atoms, 18 k-points): 17 s (bands at 30 k-points) and 40 s (bands at 77 k-points) on 16 vCPUs (AMD EPYC).", "Together these used 66 vCPU-minutes."]}}